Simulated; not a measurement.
{"material": "amorphous Ga₆₀Sn₄₀ oxide", "family": "amorphous oxide semiconductors", "design": {"base": "Sn", "second": "Ga", "second_percent": 60, "third": null, "third_percent": 0, "fourth": null, "fourth_percent": 0}, "nominal_atomic_percent": {"Ga": 22.22, "O": 62.96, "Sn": 14.81}, "method": "The learned potential PET-MAD-S 1.6 cooled 6 melts of about 99 atoms (starting temperature 3300 to 3900 K) at 73 to 85 K/ps, with its pressure corrected to DFT's, to 45% of their starting temperature, and then to 300 K in a few ps. r²SCAN+rVV10 then relaxed each glass's atoms and volume at 0 K. Springs kept the hot anions from pairing. So fast a quench leaves more disorder than a real glass has, and the composition may really crystallise or unmix. VASP then calculated the cells in r²SCAN+rVV10 at one k-point, without spin. A cell counts as relaxed if no force is over 0.15 eV/Å. A learned potential proposes how the ions follow a strain or a field, and directions in which it slides are pinned. That can leave one cell's modulus a fifth too high. The moduli are Voigt's averages, an upper bound. Neighbours are counted within 1.32 times the cation's usual distance to its three nearest anions, and their means are over the cations. The mean bond length averages each kind of bond's median. The formation energy is from the elements' crystals and molecules, whose runs had their own cutoff and k-meshes, with no correction. The electrons' responses are plain r²SCAN's. ε∞ is from our DFT code, by perturbation theory on a 3×3×3 mesh, with the cells as VASP had relaxed them. The ions' part of κ is VASP's, with Born charges from a finite field at one k-point. The spectrum is VASP's, of independent electrons on a 3×3×3 mesh, with the empty bands raised by HSE06's shift. Tauc's line is fitted where α is 30,000 to 200,000 per cm, and no gap is given where it ends well below the cells' lowest transitions. The index is at 633 nm, from our DFT code's ε∞, with that spectrum's dispersion.", "check_against_measurements": {"summary": "Against measurements on dense films and bulk glasses of oxides and oxynitrides, this method's mean error, and its root-mean-square error in a change, were: density 1% low and 5% (45 cases); Young's modulus 18% low and 21% (29 cases); index 1% high and 3% (34 cases); dielectric constant κ 3% low and 37% (76 cases); Tauc gap 13% low and 23% (31 cases, and 1 with no value). Over amorphous materials of all sorts, they were 1% high and 2% for 50 bond lengths, and 1% high and 13% for 53 coordination numbers. No formation energy or thermal conductivity was compared. Those cases had ε∞ from VASP's finite field at one k-point, so the index and κ with our DFT code's ε∞ haven't been compared with measurements.", "properties": {"density": {"bar": "met", "least_change_taken_as_resolved": "12%"}, "Young's modulus": {"bar": "missed, with an error in a change of 21% (23% among films), against a bar of 11% and 64% for predicting no change", "least_change_taken_as_resolved": "26%"}, "refractive index": {"bar": "missed, with an error in a change of 4.1% among films, against a bar of 3.5% and 19% for predicting no change", "least_change_taken_as_resolved": "7%"}, "dielectric constant κ": {"bar": "missed, with an error in a change of 37% (45% among films), against a bar of 15% and 90% for predicting no change", "least_change_taken_as_resolved": "57%"}, "mean bond length": {"bar": "missed, with an error in a change of 2.7% among films, against a bar of 2% and 22% for predicting no change", "least_change_taken_as_resolved": "4%"}, "mean coordination number": {"bar": "missed, with an error in a change of 13% (15% among films), against a bar of 10% and 69% for predicting no change", "least_change_taken_as_resolved": "17%"}}}, "density_g_per_cm3": {"mean": 5.918, "standard_error": 0.014, "cells": 6}, "youngs_modulus_gpa": {"mean": 123.468, "standard_error": 4.761, "cells": 6}, "refractive_index": {"mean": 2.031, "standard_error": 0.001, "cells": 4}, "static_dielectric_constant": {"mean": 13.832, "standard_error": 0.222, "cells": 4}, "mean_coordination": {"mean": 5.141, "standard_error": 0.021, "cells": 6}, "mean_bond_length_angstrom": {"mean": 1.975, "standard_error": 0.002, "cells": 6}, "formation_energy_ev_per_atom": {"mean": -1.881, "standard_error": 0.008, "cells": 6}, "reuss_lower_bound_on_youngs_modulus_gpa": 113.515, "neighbours": {"Ga": {"O": {"number": 4.689, "median_distance_angstrom": 1.905}}, "O": {"Ga": {"number": 1.655, "median_distance_angstrom": 1.905}, "Sn": {"number": 1.369, "median_distance_angstrom": 2.06}}, "Sn": {"O": {"number": 5.818, "median_distance_angstrom": 2.06}}}, "notes_on_the_results": {"remarks": ["HSE06's highest filled and lowest empty levels at Γ, which may be a defect's, lie 2.67, 2.79, 2.74, 2.87 eV apart in the cells. It puts the six levels on each side of the gap 1.17 eV further apart, on average, than r²SCAN does.", "No Tauc gap is given, since the fitted line ends below the cells' lowest transitions.", "The cells' own indices are 2.031, 2.035, 2.028, 2.030, and those cells' mean density is 5.932 g/cm³."]}, "run_times": ["r²SCAN response to a field in our DFT code, 4 runs (97 to 100 atoms): 27 to 29 s each on one H100."]}